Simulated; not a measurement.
{"formula": "TbCr2Si2", "space_group": "I4/mmm", "property": "electric field gradients and quadrupole couplings", "method": {"name": "r²SCAN", "program": "our DFT code", "known_error": "In our tests on 74 crystals, none a known magnet or with a U, 83 quadrupole couplings lay typically 10% from the measured ones, but small ones can be far off, and in four salts with nearly degenerate d orbitals Fe's Mössbauer splittings were mostly 1.6 to 3 times too large."}, "notes": ["The gradients are for atoms at rest. Vzz is the tensor's principal value of largest size. A coupling is the size of eQVzz/h, for the isotope's tabulated quadrupole moment Q (Stone, IAEA, INDC(NDS)-0833, 2021).", "The gradients are those of the magnetic state, whose order, uneven filling of the orbitals or slight distortion can give a site a gradient or an asymmetry that the structure's symmetry forbids. Where it makes a site's atoms differ, the largest is given. An NQR line leaves out the hyperfine field of that order, which would split it.", "In our tests on five metals of lanthanides with 4f in the core, each relaxed in both codes, our DFT code's and VASP's gradients at atoms other than the lanthanide and Pt differed by up to a quarter, and small ones and their asymmetries by more.", "Any hyperfine field from the 4f moments of Tb is left out.", "The remaining notes are on the crystal's structure and ground state.", "Tb is calculated as trivalent, with its 4f electrons held in the core, so their moment and levels are left out. Its PAW file is pslibrary's, regenerated with an added f projector that was set by agreement with VASP.", "r²SCAN can give a metal moments that are too large, or that the real one lacks, and can choose the wrong order.", "r²SCAN's large moments on Cr made several metals' volumes over 5% too large in our tests."], "caution": "Some of these results are doubtful; see the notes after them.", "structure": {"cell": {"a": 3.986, "c": 10.7}, "sites": [["Tb", "2a", 0, 0, 0], ["Cr", "4d", 0, 0.5, 0.25], ["Si", "4e", 0, 0, 0.3885]], "relaxed_in": "r²SCAN", "starting_structure": "a calculated one from the Materials Project"}, "values": {"sites": {"Tb": {"Vzz_1e21_V_per_m2": null}, "Cr": {"Vzz_1e21_V_per_m2": 1.94, "asymmetry": 0.0, "Vzz_axis": "along c", "isotope": "53Cr", "quadrupole_coupling_size_MHz": 7.02, "highest_NQR_line_MHz": 3.51}, "Si": {"Vzz_1e21_V_per_m2": 1.94, "asymmetry": 0.0}}}, "ground_state": {"method": "r²SCAN", "program": "our DFT code", "energy_above_hull_meV_per_atom": 0, "magnetic_order_without_4f_moments": "antiferromagnetic"}, "notes_on_the_results": {"notes": ["In 10²¹ V/m², Vzz comes out as −3.95 (asymmetry 0.00) at Tb. That isn't given as a value, since the 4f electrons are frozen as a round shell, which leaves out their own gradient.", "By Löwdin's projections, Cr's d orbitals hold 5.04 electrons, and dxy + dx²−y² − (dxz + dyz)/2 − dz² is +0.07, with z along the axis of Vzz. These counts move charge from anions to cations, so they compare only between sites with like neighbours, and to about 0.03 electron. A positive imbalance makes Vzz more positive, but uneven p orbitals, which aren't counted, often outweigh it.", "At Si, a coarser mesh of k-points may change the gradient by up to a quarter, or by 0.04 × 10²¹ V/m² where it is small."]}, "run_times": {"this_property": ["Our DFT code, r²SCAN single point with electric field gradients (5 atoms, 4,608 k-points, spin-polarised): 32 s on 16 vCPUs (AMD EPYC).", "Our DFT code, r²SCAN single point with electric field gradients (5 atoms, 2,048 k-points, spin-polarised): 61 s on 4 vCPUs (AMD EPYC).", "Our DFT code, r²SCAN single point (5 atoms, 972 k-points, spin-polarised): 28 s on 4 vCPUs (AMD EPYC).", "Together these used 14 vCPU-minutes."]}}